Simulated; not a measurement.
{"formula": "AgBiOF2", "space_group": "Cmcm", "property": "infrared spectrum", "method": {"name": "r²SCAN, from the harmonic vibrations at Γ and the Born charges", "program": "dft", "known_error": "In our tests of r²SCAN on 200 measured infrared and Raman lines of 41 crystals, half of the frequencies were within 1.6% and nine in ten within 7%, soft ones worst, but no intensity was compared with a measurement."}, "notes": ["By symmetry, the optical modes are 4Ag + 3B1g + B2g + 4B3g, seen in Raman spectra alone; 5B1u + 5B2u + 3B3u, seen in infrared spectra alone; and 2Au, seen in neither.", "Only a few kinds of bond are examined in naming a mode's motion, so it may also stretch others.", "The lines are at their harmonic, transverse frequencies. Stability away from Γ wasn't calculated. Intensities are areas, averaged over directions and for a mole of the formula as it's written. A relative one has the largest as 100, and is null where symmetry forbids the line. Brackets give the direction of the field that is absorbed. Only the main shares of the kinetic energy are given.", "The values leave out spin–orbit coupling.", "The remaining notes are on the crystal's structure and ground state.", "r²SCAN puts Cu's and Ag's filled d levels too high, so such a compound's gap is typically 1 to 2 eV too narrow, and can close.", "With spin–orbit coupling a gap in r²SCAN is usually too narrow, so it needn't be nearer the real one than the gap without."], "values": {"infrared_active_lines": 13, "strongest_line_cm-1": 122, "its_intensity_km_per_mol": 602, "total_intensity_km_per_mol": 2191, "highest_polar_longitudinal_frequency_cm-1": 511, "lines": [{"frequency_cm-1": 47, "symmetry": "B1g", "relative_intensity": null, "raman_active": true, "kinetic_energy": "Bi 98%"}, {"frequency_cm-1": 49, "symmetry": "B1u (∥ c)", "relative_intensity": 0, "raman_active": false, "kinetic_energy": "Ag 74%, Bi 23%"}, {"frequency_cm-1": 59, "symmetry": "Au", "relative_intensity": null, "raman_active": false, "kinetic_energy": "Ag 100%"}, {"frequency_cm-1": 62, "symmetry": "B3u (∥ a)", "relative_intensity": 4, "raman_active": false, "kinetic_energy": "Ag 65%, Bi 35%"}, {"frequency_cm-1": 71, "symmetry": "B2u (∥ b)", "relative_intensity": 0, "raman_active": false, "kinetic_energy": "Ag 89%"}, {"frequency_cm-1": 88, "symmetry": "Ag", "relative_intensity": null, "raman_active": true, "kinetic_energy": "Bi 95%"}, {"frequency_cm-1": 120, "symmetry": "B1u (∥ c)", "relative_intensity": 9, "raman_active": false, "kinetic_energy": "Ag 67%, F 16%"}, {"frequency_cm-1": 122, "symmetry": "B3u (∥ a)", "relative_intensity": 100, "raman_active": false, "kinetic_energy": "F 80%"}, {"frequency_cm-1": 132, "symmetry": "B3g", "relative_intensity": null, "raman_active": true, "kinetic_energy": "Bi 79%"}, {"frequency_cm-1": 143, "symmetry": "B1u (∥ c)", "relative_intensity": 56, "raman_active": false, "kinetic_energy": "F 79%, Ag 21%"}, {"frequency_cm-1": 165, "symmetry": "Au", "relative_intensity": null, "raman_active": false, "kinetic_energy": "F 100%"}, {"frequency_cm-1": 171, "symmetry": "B2u (∥ b)", "relative_intensity": 10, "raman_active": false, "kinetic_energy": "Ag 68%, F 25%"}, {"frequency_cm-1": 178, "symmetry": "Ag", "relative_intensity": null, "raman_active": true, "kinetic_energy": "F 92%"}, {"frequency_cm-1": 184, "symmetry": "B3g", "relative_intensity": null, "raman_active": true, "kinetic_energy": "F 84%"}, {"frequency_cm-1": 188, "symmetry": "B1u (∥ c)", "relative_intensity": 44, "raman_active": false, "kinetic_energy": "F 88%"}, {"frequency_cm-1": 200, "symmetry": "B1g", "relative_intensity": null, "raman_active": true, "kinetic_energy": "F 97%"}, {"frequency_cm-1": 202, "symmetry": "B2u (∥ b)", "relative_intensity": 27, "raman_active": false, "kinetic_energy": "F 63%, Bi 27%"}, {"frequency_cm-1": 225, "symmetry": "B2g", "relative_intensity": null, "raman_active": true, "kinetic_energy": "F 100%"}, {"frequency_cm-1": 264, "symmetry": "B3g", "relative_intensity": null, "raman_active": true, "kinetic_energy": "F 92%"}, {"frequency_cm-1": 317, "symmetry": "Ag", "relative_intensity": null, "raman_active": true, "kinetic_energy": "F 99%"}, {"frequency_cm-1": 339, "symmetry": "B1g", "relative_intensity": null, "raman_active": true, "kinetic_energy": "O 96%", "motion": "stretches Bi–O"}, {"frequency_cm-1": 363, "symmetry": "B2u (∥ b)", "relative_intensity": 10, "raman_active": false, "kinetic_energy": "F 84%, O 16%"}, {"frequency_cm-1": 364, "symmetry": "B3u (∥ a)", "relative_intensity": 66, "raman_active": false, "kinetic_energy": "O 90%", "motion": "stretches Bi–O"}, {"frequency_cm-1": 395, "symmetry": "B3g", "relative_intensity": null, "raman_active": true, "kinetic_energy": "O 87%", "motion": "stretches Ag–O"}, {"frequency_cm-1": 410, "symmetry": "B1u (∥ c)", "relative_intensity": 13, "raman_active": false, "kinetic_energy": "O 89%", "motion": "stretches Ag–O"}, {"frequency_cm-1": 458, "symmetry": "Ag", "relative_intensity": null, "raman_active": true, "kinetic_energy": "O 89%", "motion": "stretches Bi–O and Ag–O"}, {"frequency_cm-1": 477, "symmetry": "B2u (∥ b)", "relative_intensity": 26, "raman_active": false, "kinetic_energy": "O 79%, F 16%", "motion": "stretches Bi–O and Ag–O"}]}, "structure": {"cell": {"a": 3.524, "b": 12.057, "c": 7.267}, "sites": [["Ag", "4a", 0, 0, 0], ["Bi", "4c", 0, 0.2792, 0.25], ["O", "4c", 0, 0.8924, 0.25], ["F", "8f", 0, 0.3336, 0.5532]], "relaxed_in": "r²SCAN", "starting_structure": "a calculated one from the Open Quantum Materials Database"}, "ground_state": {"method": "r²SCAN", "program": "dft", "energy_above_hull_meV_per_atom": 28, "magnetic_order": "none"}, "notes_on_the_results": {"notes": ["The Born charges, as means over directions and each element's atoms, are 1.18 for Ag, 4.32 for Bi, −2.11 for O and −1.70 for F. A line's dipole needn't follow from the mean Born charges, since their principal values run from 0.78 to 1.82 for Ag, from 2.92 to 5.44 for Bi, from −3.17 to −1.35 for O and from −2.28 to −1.21 for F."]}, "run_times": {"this_property": ["r²SCAN DFPT Γ-point phonons, permittivity and Born charges with their ground state (10 atoms, 120 k-points, further k-points of its own for the field's response): 74 s on 16 vCPUs (Intel Xeon)."]}}